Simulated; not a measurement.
{"formula": "Gd6C3Cl5", "space_group": "C2/m", "property": "orbital make-up of the electronic states", "method": {"name": "r²SCAN, with Löwdin's projections of the states", "program": "our DFT code", "known_error": "In our tests on 61 crystals, our DFT code and VASP agreed within 0.05 eV on a centre and 1 point on a share nine times in ten, but another choice of orbitals often changes a share by 10 to 60% of itself, and typically moves a centre by 0.1 eV, or by 0.3 for an early metal's d and 0.7 for a metal's p."}, "notes": ["Our DFT code projects the states on free atoms' orbitals, made orthogonal by Löwdin's method, and our own script averages over energy, so counts and shares are approximate.", "A shell's centre is the mean energy of the middle 80% of its filled states, over all its element's atoms, and its marks are the means around their 10% and 90% points. Its count includes its share of the bonds, so a formally empty shell has one too.", "r²SCAN puts Gd's filled 4f states about 3 eV too high, and its empty ones too low.", "Energies are from the Fermi level, and states are counted down to −12 eV, or −17 for Gd 5d, C 2p and Cl 3p. A shell may have gaps between its marks, so its centre is a mean and needn't be a level. Weight in a distant band can pull a mark far out, and the centre too.", "Densities of states are of both spins, and are converged to about 5%, except beside narrow peaks and in dips. Those at the Fermi level are averaged over about 0.1 eV, so beside a steep edge they take in its tail.", "The rest of the states lies in shells that aren't named, such as most elements' outer s, or in no orbital, as between the atoms. Most metals' empty p shells aren't projected on, so their neighbours' counts and shares take in part of that weight.", "The d shell of Gd is wide enough to take in part of the neighbours' states, so its weight in the filled states and at the Fermi level can be too high.", "These states are calculated without spin–orbit coupling, which would split Gd 4f.", "The remaining notes are on the crystal's structure and ground state.", "Without a U, r²SCAN can turn an insulating oxide or halide with moments into a metal.", "r²SCAN can choose the wrong magnetic order in a metal."], "caution": "The crystal's structure or ground state is in some doubt; see the notes after the results.", "values": {"filled_shells": {"Gd 5d": {"electrons_per_atom": 1.8, "centre_eV": -3.2, "lower_mark_eV": null, "upper_mark_eV": -0.9}, "Gd 4f": {"electrons_per_atom": 7.1, "centre_eV": -5.09, "lower_mark_eV": -5.5, "upper_mark_eV": -4.8}, "C 2p": {"electrons_per_atom": 3.3, "centre_eV": -1.77, "lower_mark_eV": -2.7, "upper_mark_eV": -1.2}, "Cl 3p": {"electrons_per_atom": 5.4, "centre_eV": -5.58, "lower_mark_eV": -6.5, "upper_mark_eV": -4.6}}, "states_at_the_fermi_level_per_eV_per_atom": 0.11, "mean_states_per_eV_per_atom_in_ranges_from_the_fermi_level": {"−1.5 to 0 eV": 0.28, "−0.3 to 0 eV": 0.11, "0 to 0.3 eV": 0.13, "0 to 1.5 eV": 0.3}, "shares_at_the_fermi_level_percent": {"Gd 5d": 86, "C 2p": 6, "Cl 3p": 3, "Gd 4f": 2, "the rest": 2}, "states_at_the_fermi_level_per_eV_per_atom_of_its_element": {"Gd 5d": 0.21, "Gd 4f": 0.005, "C 2p": 0.028, "Cl 3p": 0.01}}, "structure": {"cell": {"a": 16.5, "b": 3.696, "c": 12.822, "beta": 127.56}, "sites": [["Gd", "4i", 0.072, 0, 0.7176], ["Gd", "4i", 0.1819, 0, 0.0439], ["Gd", "4i", 0.4556, 0, 0.8405], ["C", "2a", 0, 0, 0], ["C", "4i", 0.3761, 0, 0.1277], ["Cl", "2d", 0, 0.5, 0.5], ["Cl", "4i", 0.1242, 0, 0.3696], ["Cl", "4i", 0.2496, 0, 0.7445]], "relaxed_in": "r²SCAN", "starting_structure": "a measured one from the Crystallography Open Database"}, "ground_state": {"method": "r²SCAN", "program": "our DFT code", "energy_above_hull_meV_per_atom": 0, "magnetic_order": "antiferromagnetic", "kind_of_order_is_decided_in_this_method": false}, "notes_on_the_results": {"notes": ["Part of Gd 5d lies far down, among the s bands, which pull its lower mark down to −8.2 eV, so that isn't given as a value.", "Within 1.5 eV of the Fermi level the density of states, per eV and atom and averaged over about 0.1 eV, is highest (2.04) at the upper end of that range. Unaveraged, it is under 0.002, as in a gap or a very light band, from about −1.03 to −0.63 eV.", "The remaining notes are on the crystal's structure and ground state.", "The magnetic order is undecided, since the lowest states are too close to rank with confidence."]}, "run_times": {"this_property": ["Our DFT code, r²SCAN single point with density of states (28 atoms, 90 k-points, 540-point k-mesh for the density of states, spin-polarised): 8.3 min on 16 vCPUs (AMD EPYC)."]}}